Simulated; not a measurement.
{"formula": "Sc5SnTe5", "space_group": "C2/m", "property": "Mössbauer parameters", "of": {"nucleus": "119Sn"}, "method": {"name": "r²SCAN+rVV10", "program": "dft", "known_error": "In our tests its isomer shifts missed 27 measured ones by 0.12 mm/s on average, and its splittings were typically a quarter off, and too large for tin(II)."}, "notes": ["The parameters are for atoms at rest. Velocities are for the γ ray of 23.87 keV. The splitting has the sign of eQVzz, for the excited level's tabulated quadrupole moment Q of −132 mb (Stone, IAEA, INDC(NDS)-0833, 2021).", "The isomer shift is against CaSnO₃ or SnO₂, from the density at the nucleus by a straight line that is fitted to the measured shifts of 27 sites. How well it ranks similar crystals hasn't been tested.", "Spin–orbit coupling is left out, which can move the gradients at and beside Sn and Te. In our tests it moved some heavy elements' by next to nothing, and Bi's in Bi₂Se₃ by over half."], "structure": {"cell": {"a": 13.05, "b": 5.854, "c": 8.233, "beta": 108.4}, "sites": [["Sc", "2a", 0, 0, 0], ["Sc", "4i", 0.3379, 0, 0.1683], ["Sc", "4i", 0.3378, 0, 0.6699], ["Sn", "2b", 0, 0.5, 0], ["Te", "2d", 0, 0.5, 0.5], ["Te", "4i", 0.1671, 0, 0.3358], ["Te", "4i", 0.1671, 0, 0.8317]], "relaxed_in": "r²SCAN+rVV10", "starting_structure": "a calculated one from the Alexandria database"}, "values": {"sites": {"Sn": {"isomer_shift_mm_per_s": 1.89, "quadrupole_splitting_mm_per_s": -0.26, "Vzz_1e21_V_per_m2": 3.09, "asymmetry": 0.19, "Vzz_axis": "along b (towards a neighbouring Sc)"}}}, "ground_state": {"method": "r²SCAN+rVV10", "program": "dft", "energy_above_hull_meV_per_atom": 19, "magnetic_order": "none"}, "notes_on_the_results": {"notes": ["By Löwdin's projections, Sn's valence shell holds 1.48 s and 3.53 p electrons, of which the p orbital along the axis of Vzz holds 1.16 electrons, and the two across it 1.18 each on average. These counts move charge from anions to cations, so they compare only between sites with like neighbours, and to about 0.03 electron. In our tests an imbalance of under 0.2 electron followed the gradient poorly. In a few test crystals an s electron was worth about +3.6 mm/s of shift, and a p electron −0.4."]}, "run_times": {"this_property": ["r²SCAN+rVV10 single point with electric field gradients, 2 runs (11 atoms): 17 s (288 k-points) and 29 s (672 k-points) on 16 vCPUs (AMD EPYC).", "r²SCAN+rVV10 single point (11 atoms, 288 k-points): 23 s on 16 vCPUs (AMD EPYC).", "Together these used 18 vCPU-minutes."]}}